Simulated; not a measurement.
{"material": "amorphous In₇₉Zn₂₁ oxide", "family": "amorphous oxide semiconductors", "design": {"base": "In", "second": "Zn", "second_percent": 21, "third": null, "third_percent": 0, "fourth": null, "fourth_percent": 0}, "nominal_atomic_percent": {"In": 32.99, "O": 58.25, "Zn": 8.77}, "method": "One cell of this glass, which learned potentials quenched from the melt and DFT then relaxed. One cell's values scatter about the glass's. Springs kept the hot anions from pairing. So fast a quench leaves more disorder than a real glass has, and the composition may really crystallise or unmix. VASP then calculated the cells in r²SCAN+rVV10 at one k-point, without spin. A cell counts as relaxed if no force is over 0.15 eV/Å. A learned potential proposes how the ions follow a strain or a field, and directions in which it slides are pinned. That can leave one cell's modulus a fifth too high. The moduli are Voigt's averages, an upper bound. Neighbours are counted within 1.32 times the cation's usual distance to its three nearest anions, and their means are over the cations. The mean bond length averages each kind of bond's median. The formation energy is from the elements' crystals and molecules, whose runs had their own cutoff and k-meshes, with no correction. The electrons' responses are plain r²SCAN's. ε∞ is from our DFT code, by perturbation theory on a 3×3×3 mesh, with the cells as VASP had relaxed them. The ions' part of κ is VASP's, with Born charges from a finite field at one k-point. The spectrum is VASP's, of independent electrons on a 3×3×3 mesh, with the empty bands raised by HSE06's shift. Tauc's line is fitted where α is 30,000 to 200,000 per cm, and no gap is given where it ends well below the cells' lowest transitions. The index is at 633 nm, from our DFT code's ε∞, with that spectrum's dispersion.", "check_against_measurements": {"summary": "Against measurements on dense films and bulk glasses of oxides and oxynitrides, this method's mean error, and its root-mean-square error in a change, were: density 1% low and 5% (45 cases); Young's modulus 18% low and 21% (29 cases); index 1% high and 3% (34 cases); dielectric constant κ 3% low and 37% (76 cases); Tauc gap 13% low and 23% (31 cases, and 1 with no value). Over amorphous materials of all sorts, they were 1% high and 2% for 50 bond lengths, and 1% high and 13% for 53 coordination numbers. No formation energy or thermal conductivity was compared. Those cases had ε∞ from VASP's finite field at one k-point, so the index and κ with our DFT code's ε∞ haven't been compared with measurements.", "properties": {"density": {"bar": "met", "least_change_taken_as_resolved": "12%"}, "Young's modulus": {"bar": "missed, with an error in a change of 21% (23% among films), against a bar of 11% and 64% for predicting no change", "least_change_taken_as_resolved": "26%"}, "refractive index": {"bar": "missed, with an error in a change of 4.1% among films, against a bar of 3.5% and 19% for predicting no change", "least_change_taken_as_resolved": "7%"}, "dielectric constant κ": {"bar": "missed, with an error in a change of 37% (45% among films), against a bar of 15% and 90% for predicting no change", "least_change_taken_as_resolved": "57%"}, "mean bond length": {"bar": "missed, with an error in a change of 2.7% among films, against a bar of 2% and 22% for predicting no change", "least_change_taken_as_resolved": "4%"}, "mean coordination number": {"bar": "missed, with an error in a change of 13% (15% among films), against a bar of 10% and 69% for predicting no change", "least_change_taken_as_resolved": "17%"}}}, "atoms_in_the_cell": {"In": 34, "O": 60, "Zn": 9}, "density_g_per_cm3": 6.67, "youngs_modulus_gpa": 120.56, "mean_coordination": 5.326, "mean_bond_length_angstrom": 2.142, "formation_energy_ev_per_atom": -1.732, "static_dielectric_constant": 13.896, "refractive_index": 2.223, "bulk_modulus_gpa": 117.813, "shear_modulus_gpa": 45.342, "electronic_dielectric_constant": 4.563, "hse06_gap_between_levels_at_gamma_ev": 2.056, "failures": [], "structure_from_the_learned_potential": {"cubic_cell_side_angstrom": 11.117, "positions_angstrom": {"In": [[3.778, 10.589, 3.765], [9.062, 6.699, 10.118], [8.876, 6.306, 5.385], [3.036, 5.224, 0.355], [4.389, 0.056, 9.703], [1.096, 7.614, 6.023], [2.575, 2.43, 9.085], [3.397, 5.294, 7.539], [4.067, 2.513, 1.576], [5.798, 3.177, 7.609], [4.5, 8.656, 0.885], [7.201, 9.477, 9.459], [6.677, 6.483, 2.036], [0.076, 9.043, 9.027], [8.36, 2.617, 6.061], [6.614, 8.539, 4.284], [10.67, 1.128, 7.661], [8.908, 9.472, 6.616], [6.452, 1.934, 3.671], [0.994, 2.177, 2.849], [3.681, 8.152, 8.754], [2.075, 10.931, 0.776], [6.869, 10.894, 1.432], [9.954, 0.205, 0.31], [6.419, 6.633, 7.546], [6.979, 3.666, 0.748], [5.525, 10.937, 6.415], [10.807, 3.251, 0.036], [0.606, 4.235, 6.114], [0.366, 7.885, 0.887], [1.258, 5.242, 3.145], [9.125, 8.746, 2.668], [2.289, 10.536, 6.865], [3.488, 2.77, 5.277]], "O": [[10.274, 1.506, 9.661], [0.062, 8.628, 2.828], [10.821, 10.169, 7.367], [8.718, 2.67, 0.311], [2.202, 6.419, 4.692], [2.011, 9.443, 5.112], [7.355, 5.727, 0.099], [4.3, 7.081, 6.918], [7.273, 4.477, 2.702], [0.174, 7.236, 9.991], [3.05, 9.53, 2.097], [6.141, 1.81, 1.464], [9.034, 8.634, 8.988], [1.627, 3.904, 10.202], [1.639, 3.413, 4.484], [5.832, 7.805, 9.282], [1.646, 6.4, 1.442], [6.289, 1.774, 5.91], [4.562, 1.808, 8.54], [2.834, 1.043, 2.589], [1.829, 8.621, 7.807], [4.844, 9.272, 5.098], [5.465, 6.608, 3.923], [3.612, 0.688, 5.574], [3.216, 1.296, 10.908], [8.893, 10.802, 2.065], [8.172, 7.09, 3.494], [7.742, 2.81, 8.25], [7.581, 4.609, 5.698], [8.303, 5.989, 8.238], [4.727, 4.259, 6.088], [4.791, 3.163, 3.62], [9.356, 7.796, 0.797], [1.59, 0.858, 8.153], [10.847, 3.844, 2.153], [2.465, 3.84, 1.901], [4.183, 10.147, 7.886], [3.027, 6.209, 9.509], [0.482, 1.354, 0.957], [9.213, 0.732, 6.206], [8.501, 2.262, 3.922], [5.857, 11.08, 3.369], [8.417, 9.773, 4.504], [10.451, 5.074, 4.553], [10.186, 7.813, 5.987], [10.191, 4.818, 9.897], [8.037, 11.111, 10.557], [4.743, 6.629, 0.824], [4.884, 3.977, 0.219], [5.406, 5.018, 8.553], [2.423, 3.424, 7.178], [7.403, 7.748, 6.13], [5.702, 10.147, 10.944], [6.428, 8.696, 2.053], [1.197, 5.839, 7.307], [0.375, 9.878, 11.031], [3.19, 9.434, 10.442], [10.224, 3.218, 7.097], [7.137, 10.313, 7.552], [0.121, 0.655, 3.974]], "Zn": [[8.274, 1.74, 9.724], [5.611, 5.891, 10.286], [0.724, 10.024, 3.843], [9.086, 4.268, 8.407], [3.95, 7.284, 4.95], [0.898, 5.596, 9.27], [9.313, 0.424, 4.148], [9.182, 4.012, 3.171], [5.927, 4.782, 4.506]]}}, "structure_relaxed_by_dft": {"cubic_cell_side_angstrom": 11.072, "positions_angstrom": {"In": [[3.751, 10.538, 3.758], [9.025, 6.672, 10.068], [8.828, 6.278, 5.408], [3.025, 5.201, 0.362], [4.377, 0.063, 9.662], [1.09, 7.595, 5.998], [2.582, 2.432, 9.063], [3.378, 5.277, 7.509], [4.05, 2.494, 1.562], [5.779, 3.172, 7.536], [4.469, 8.61, 0.885], [7.171, 9.426, 9.424], [6.662, 6.447, 2.023], [0.086, 9.016, 8.992], [8.337, 2.603, 6.026], [6.581, 8.503, 4.266], [10.645, 1.131, 7.628], [8.879, 9.456, 6.585], [6.433, 1.936, 3.638], [0.993, 2.187, 2.832], [3.673, 8.125, 8.721], [2.063, 10.885, 0.774], [6.841, 10.835, 1.432], [9.906, 0.232, 0.315], [6.387, 6.596, 7.504], [6.958, 3.634, 0.723], [5.509, 10.896, 6.382], [10.765, 3.244, 0.036], [0.603, 4.233, 6.093], [0.372, 7.86, 0.882], [1.229, 5.236, 3.129], [9.085, 8.692, 2.669], [2.279, 10.492, 6.842], [3.461, 2.757, 5.242]], "O": [[10.233, 1.51, 9.617], [0.067, 8.561, 2.832], [10.813, 10.134, 7.318], [8.692, 2.624, 0.322], [2.184, 6.383, 4.673], [2.02, 9.396, 5.083], [7.332, 5.688, 0.086], [4.281, 7.059, 6.888], [7.225, 4.436, 2.689], [0.176, 7.209, 9.953], [3.021, 9.472, 2.099], [6.115, 1.785, 1.437], [9.009, 8.608, 8.949], [1.618, 3.897, 10.17], [1.62, 3.405, 4.466], [5.818, 7.76, 9.252], [1.648, 6.381, 1.436], [6.264, 1.771, 5.869], [4.57, 1.82, 8.52], [2.822, 1.029, 2.586], [1.828, 8.583, 7.781], [4.814, 9.228, 5.087], [5.432, 6.593, 3.888], [3.591, 0.687, 5.56], [3.208, 1.298, 10.874], [8.869, 10.75, 2.061], [8.148, 7.027, 3.493], [7.707, 2.794, 8.213], [7.52, 4.583, 5.695], [8.295, 5.977, 8.161], [4.683, 4.26, 6.044], [4.76, 3.146, 3.587], [9.315, 7.714, 0.817], [1.602, 0.853, 8.145], [10.789, 3.863, 2.134], [2.445, 3.818, 1.899], [4.179, 10.105, 7.857], [3.036, 6.186, 9.48], [0.486, 1.36, 0.956], [9.181, 0.72, 6.182], [8.479, 2.256, 3.897], [5.829, 11.029, 3.368], [8.373, 9.735, 4.484], [10.392, 5.062, 4.547], [10.141, 7.789, 5.974], [10.132, 4.799, 9.868], [7.999, 11.051, 10.516], [4.729, 6.589, 0.839], [4.864, 3.955, 0.2], [5.389, 4.985, 8.505], [2.403, 3.405, 7.155], [7.361, 7.735, 6.11], [5.665, 10.094, 10.904], [6.422, 8.661, 2.034], [1.189, 5.829, 7.286], [0.363, 9.845, 10.996], [3.153, 9.401, 10.407], [10.186, 3.202, 7.06], [7.113, 10.286, 7.531], [0.137, 0.66, 3.961]], "Zn": [[8.221, 1.709, 9.668], [5.575, 5.847, 10.24], [0.738, 9.982, 3.808], [9.049, 4.243, 8.375], [3.92, 7.271, 4.926], [0.891, 5.57, 9.234], [9.283, 0.423, 4.108], [9.135, 4.033, 3.157], [5.882, 4.77, 4.469]]}}, "run_times": ["melt and quench on the learned potential PET-MAD-S 1.6, 6 runs (98 to 103 atoms): 6,493 to 7,800 s each on 4 vCPUs (AMD EPYC, Intel Xeon).", "r²SCAN response to a field in our DFT code, 4 runs (103 atoms): 28 to 35 s each on one H100."]}